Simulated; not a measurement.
{"formula": "CaNiGa3", "space_group": "Cmcm", "property": "relaxed structure and formation energy", "method": {"name": "r²SCAN", "program": "dft", "known_error": "On alloys and other crystals with few anions or none in our tests, it missed measured formation enthalpies by 0.05 eV per atom and volumes by 1.5% on average. Its competing phases and elements may have used any of our builds. Put on one zero, their energies agreed within 0.13 meV per atom in nine of ten, but about one magnetic run in fifty ended in another state."}, "notes": ["A learned potential took the relaxation's first steps, and DFT finished it. No distortion of lower symmetry was looked for, except any that an order of spins or orbitals brings, so the crystal may be unstable against one.", "The hull is built from a list of measured and predicted phases of these elements, in the same method. Most of those were relaxed by a learned potential and then loosely by DFT, which in a few left the potential's cell as it was.", "In our tests the cohesive energies of 22 transition metals missed by 0.4 eV per atom on average, and a compound carries its elements' errors in proportion.", "The states at the Fermi level are averaged over about 0.1 eV.", "A label such as Ga1 counts that element's sites, in the structure's order.", "The formation energy is relative to fcc Ca, ferromagnetic fcc Ni and α-Ga."], "structure": {"cell": {"a": 6.171, "b": 9.943, "c": 5.758}, "sites": [["Ca", "4c", 0, 0.2356, 0.25], ["Ni", "4c", 0, 0.9064, 0.25], ["Ga", "4c", 0, 0.6723, 0.25], ["Ga", "8e", 0.2725, 0, 0]], "relaxed_in": "r²SCAN", "before_relaxation": {"source": "a guess, made by putting other elements into a known structure and scaling its cell", "space_group": "Cmcm", "cell": {"a": 6.196, "b": 10.024, "c": 5.786}, "sites": [["Ca", "4c", 0, 0.2352, 0.25], ["Ni", "4c", 0, 0.9022, 0.25], ["Ga", "4c", 0, 0.6607, 0.25], ["Ga", "8e", 0.281, 0, 0]]}}, "values": {"formation_energy_eV_per_atom": -0.498, "energy_above_hull_meV_per_atom": 33, "cohesive_energy_eV_per_atom": 3.55, "band_gap_eV": 0.0, "states_at_fermi_level_per_eV_per_atom": 0.28, "unenhanced_sommerfeld_coefficient_mJ_per_K2_per_mol_of_atoms": 0.66, "density_g_per_cm3": 5.79, "volume_Å3_per_atom": 17.66, "magnetic_order": "none", "dimensions_of_bonding": 3, "is_polar": false, "nearest_neighbours_Å": {"Ni–Ga": 2.33, "Ca–Ga": 3.02}, "neighbours": {"Ca": "12 Ga at 3.02 to 3.31 Å and 3 Ni (2 at 3.21 and 1 at 3.27 Å)", "Ni": "5 Ga (1 at 2.33 and 4 at 2.40 Å) and 3 Ca (2 at 3.21 and 1 at 3.27 Å)", "Ga1": "1 Ni at 2.33 Å, 4 Ga at 2.64 Å and 4 Ca (2 at 3.02 and 2 at 3.15 Å)", "Ga2": "2 Ni at 2.40 Å, 5 Ga (2 at 2.64, 1 at 2.81 and 2 at 2.88 Å) and 4 Ca (2 at 3.22 and 2 at 3.31 Å)"}, "shortest_distances_of_other_pairs_Å": {"Ni–Ni": 3.43}, "lowest_mixture_of_other_formulas": [{"formula": "CaGa2", "space_group": "P6_3/mmc", "share_of_atoms": 0.45, "formation_energy_eV_per_atom": -0.601, "structure_is_from": "the Materials Project"}, {"formula": "CaNi2Ga3", "space_group": "Cmcm", "share_of_atoms": 0.3, "formation_energy_eV_per_atom": -0.514, "structure_is_from": "the Materials Project"}, {"formula": "Ni2Ga3", "space_group": "P-3m1", "share_of_atoms": 0.25, "formation_energy_eV_per_atom": -0.426, "structure_is_from": "the Materials Project"}], "energy_above_that_mixture_meV_per_atom": 33}, "notes_on_the_results": {"notes": ["Another structure of this formula, one built by analogy with a form of CaPtGa₃, in space group I4mm, lies 20 meV per atom above the crystal.", "No lower state came from starting with parallel spins.", "Its electrons could fill whole bands, but these overlap the next by at least 1.98 eV."]}, "run_times": {"relaxation_and_ground_state": ["The learned potential PET-OMat, first guess at the structure, which DFT may not use (10 atoms): 10 s on 4 vCPUs (Intel Xeon).", "r²SCAN single point, 5 runs (10 atoms): from 7 s (180 k-points, light settings) to 17 s (180 k-points, spin-polarised, light settings) on 4 vCPUs, summing to 63 s.", "r²SCAN relaxation (10 atoms, 240 k-points, 5 steps): 8 s on 16 vCPUs (AMD EPYC).", "r²SCAN single point with band energies (10 atoms, 256 k-points, bands at 207 k-points): 15 s on 16 vCPUs (AMD EPYC).", "Together these used 11 vCPU-minutes."]}}